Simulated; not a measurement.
{"formula": "ZnTe", "space_group": "P4_2/mnm", "property": "band gap under pressure", "method": {"name": "r²SCAN+rVV10, from cells of slightly less and more volume with the shape and atoms relaxed, at 0 K", "program": "dft", "known_error": "In our tests of r²SCAN on nine mostly stiff crystals without moments, the gap's dE/d ln V was on average 1.0 eV from the measured one and its dE/dP 7 meV per GPa, though a soft crystal's error per GPa can be many times that."}, "notes": ["The slopes leave out spin–orbit coupling, which can change them.", "The remaining notes are on the crystal's structure and ground state.", "The gap in r²SCAN+rVV10 is typically 20 to 30% too narrow, by our tests.", "With spin–orbit coupling a gap in r²SCAN+rVV10 is usually too narrow, so it needn't be nearer the real one than the gap without."], "caution": "Some of these results are doubtful; see the notes after them.", "structure": {"cell": {"a": 7.39, "c": 4.333}, "sites": [["Zn", "4f", 0.1718, 0.1718, 0], ["Te", "4g", 0.1888, 0.8112, 0]], "relaxed_in": "r²SCAN+rVV10", "starting_structure": "a calculated one from the Alexandria database"}, "values": {"gap_slope_with_pressure_meV_per_GPa": null, "gap_slope_with_log_volume_eV": null, "least_direct_gap_slope_with_log_volume_eV": -4.79, "hydrostatic_bulk_modulus_GPa": 46.9}, "measured": ["Measured on ZnTe (zincblende, F-43m): bulk modulus 52.8 GPa (low-temperature limit).", "Measured on ZnTe (cubic ZnS type, F-43m): bulk modulus 51 GPa (mean cation polyhedral modulus, equals crystal's by symmetry).", "Measured on ZnTe (F-43m): bulk modulus 51 GPa."], "ground_state": {"method": "r²SCAN+rVV10", "program": "dft", "energy_above_hull_meV_per_atom": 67, "band_gap_eV": 1.95, "band_gap_with_spin_orbit_eV": 1.68, "magnetic_order": "none"}, "notes_on_the_results": {"notes": ["With 2% less and more volume (steps of 0.02 in ln V), and the shape and atoms relaxed, the pressure changes by +0.98 and −0.90 GPa, which is a bulk modulus of 46.9 GPa. Each 1% of volume changes a by 0.40% and c by 0.20%.", "The r²SCAN+rVV10 gap changes by +84 meV when squeezed and by −95 meV when stretched. Those make no single slope, as the bottom of the conduction bands moves to another k-point when squeezed. The squeezed side alone gives a dE/d ln V of −4.18 eV and the stretched side −4.76, and neither counts as a result.", "The least direct gap changes by +96 meV when squeezed and by −95 meV when stretched, so its dE/d ln V is −4.79 eV and its dE/dP is 102.2 meV per GPa.", "Its elastic constants didn't settle whether the structure is mechanically stable, and these results are for it with its symmetry kept.", "The remaining notes are on the crystal's structure and ground state.", "The crystal lies 67 meV per atom above another structure of this formula, a measured one (COD 1540181) in space group F-43m."]}, "run_times": {"this_property": ["r²SCAN+rVV10 relaxation in a fixed cell, 5 runs (8 atoms, 160 k-points): from 5 s (1 step) to 16 s (3 steps) on 16 vCPUs (Intel Xeon), summing to 42 s.", "r²SCAN+rVV10 single point with band energies, 3 runs (8 atoms): from 5 s (48 k-points, bands at 27 k-points) to 7 s (54 k-points, bands at 31 k-points) on 4 vCPUs (AMD EPYC), summing to 19 s.", "Together these used 12 vCPU-minutes."]}}